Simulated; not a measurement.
{"material": "P4/mmm TiAl(101) on Pm-3m LuMg(110)", "family": "joints between two conductors", "design": {"substrate": "LuMg", "film": "TiAl", "fit": 1}, "method": "One abrupt interface between two stoichiometric slabs in vacuum, at 0 K, with the film strained to the substrate. Indices are on the axes of each space group's standard setting. Each crystal was relaxed beforehand in r²SCAN+rVV10 in VASP. The learned potential PET-MAD ranked its faces and endings, and with D3 chose the arrangement, and but for magnetic metals and some other magnets set the film's thinning and inner displacements and each slab's far face, which DFT holds as they are. r²SCAN+rVV10 in our DFT code (PAW, 480 eV, dipole correction) relaxed up to 6 Å on each side of the interface, and the same atoms of each slab alone, for up to three pairs of endings. The values are those of the pair with the highest work of separation less the cost of its two cuts, which is the potential's less what the bare slabs gain in DFT.", "check_against_measurements": {"summary": "The works were compared with published values for 30 pairs. The 6 pairs of solid elements, whose values rest on estimated surface energies, were 0.27 J/m² off (root mean square), but the 24 of a metal on a carbide, nitride or boride, mostly measured as liquid drops and then raised by 28% (the median by which the solid metals' calculated surface energies exceed their liquids' measured surface tensions), were 1.3 J/m² too high on average, and their differences hardly beat predicting none (1.15 against 1.26 J/m²). The work functions of 41 faces, nearly all of elements, were 0.31 eV off, and 0.11 eV too low on average. Works between other compounds, and the distance, are unchecked. About a fifth of the library was added after this comparison: most of its magnets, ordered alloys and semimetals, every crystal of over 24 atoms, and those with Pr, Nd or a noble gas.", "properties": {"work of separation": {"bar": "missed, with an error in a change of 1.18 J/m², against a bar of 0.45 and 1.44 for predicting no change", "least_change_taken_as_resolved": "1.45 J/m²"}, "contact potential": {"bar": "missed, with an error in a change of 0.41 eV, against a bar of 0.30 and 0.82 for predicting no change", "least_change_taken_as_resolved": "0.45 eV"}}}, "known_limit": "Where our DFT code holds a lanthanide's 4f shell in the core, it uses pslibrary's PAW files with an added f projector. That projector was set by agreement with VASP, so a repeat in VASP isn't wholly independent.", "warnings": ["The 4f electrons of Lu are held in the core, as for a trivalent atom, by pslibrary's PAW files with an added f projector that was set by agreement with VASP.", "Nothing tests how far the two crystals would react in time, or whether this interface could be grown. Other faces, endings or oxygen contents can give very different values."], "substrate": {"formula": "LuMg", "space_group": "Pm-3m", "lattice_lengths_A": [3.71, 3.71, 3.71], "face": "(110)", "cells_in_the_ending": 1, "outer_planes_before_relaxing": "LuMg, LuMg at 2.6 Å", "on_the_relaxed_bare_face": "each element's outermost atom lies at a depth of 0.0 Å for Mg and 0.3 Å for Lu", "bare_work_function_eV": 3.91}, "film": {"formula": "TiAl", "space_group": "P4/mmm", "lattice_lengths_A": [2.806, 2.806, 4.061], "face": "(101)", "cells_in_the_ending": 1, "outer_planes_before_relaxing": "TiAl, TiAl at 2.3 Å", "on_the_relaxed_bare_face": "each element's outermost atom lies at a depth of 0.0 Å for Al and 0.1 Å for Ti", "note": "The lattice lengths are the unstrained crystal's, and the bare levels the strained film's.", "bare_work_function_eV": 4.42}, "fit": "10 cells of TiAl(101) on 7 of LuMg(110), with [1-1-1] along [2-21], in 136.2 Å² and 170 atoms; the film is strained by +0.4% and −2.0% in the plane and +0.4% along its normal", "values": {"work_of_separation_J_per_m2": 2.66, "shortest_distance_across_A": 2.68, "contact_potential_eV": 0.5}, "standard_errors": {}, "definitions": {"work_of_separation_J_per_m2": "The energy to part the interface into two relaxed slabs, with the film still strained.", "shortest_distance_across_A": "The shortest distance between an atom of the substrate and one of the film.", "contact_potential_eV": "The film's work function less the substrate's, on the bare faces that join."}, "search": ["the learned potential PET-MAD, with D3's dispersion, relaxed 32 placings, and has a work of separation of 2.73 J/m² for this one", "LuMg ends, before relaxing and in one cell of its face, in LuMg, LuMg at 2.6 Å", "TiAl ends, before relaxing and in one cell of its face, in TiAl, TiAl at 2.3 Å", "TiAl's (101) is (111) on the fcc-like axes that are often used for it"], "other_endings": [], "bonding": "shortest distance across 2.68 Å (Al–Mg, the film's atom first); contacts within 1.17 times their covalent radii and 0.7 Å of both atoms' shortest: Al–Mg 3.7 per nm² at 2.68–3.00 Å, Al–Lu 8.1 per nm² at 2.84–3.44 Å, Ti–Mg 5.9 per nm² at 2.87–3.22 Å, Ti–Lu 6.6 per nm² at 2.92–3.51 Å", "structure": {"cell_A": [[3.71, 10.493, 0.0], [-11.129, 5.246, 0.0], [0.0, 0.0, 35.84]], "symbols": "Lu Mg Lu Mg Lu Mg Lu Mg Lu Mg Lu Mg Lu Mg Lu Mg Lu Mg Lu Mg Lu Mg Lu Mg Lu Mg Lu Mg Lu Mg Lu Mg Lu Mg Lu Mg Lu Mg Lu Mg Lu Mg Lu Mg Lu Mg Lu Mg Lu Mg Lu Mg Lu Mg Lu Mg Lu Mg Lu Mg Lu Mg Lu Mg Lu Mg Lu Mg Lu Mg Ti Al Ti Al Ti Al Ti Al Ti Al Ti Al Ti Al Ti Al Ti Al Ti Al Ti Al Ti Al Ti Al Ti Al Ti Al Ti Al Ti Al Ti Al Ti Al Ti Al Ti Al Ti Al Ti Al Ti Al Ti Al Ti Al Ti Al Ti Al Ti Al Ti Al Ti Al Ti Al Ti Al Ti Al Ti Al Ti Al Ti Al Ti Al Ti Al Ti Al Ti Al Ti Al Ti Al Ti Al Ti Al Ti Al Ti Al Ti Al Ti Al Ti Al", "substrate_atoms": 70, "positions_from_the_learned_potential_A": [[-7.42, 5.24, 6.95], [-5.56, 7.87, 6.73], [-7.42, 7.87, 9.34], [-5.56, 5.25, 9.46], [-7.42, 5.25, 11.99], [-5.56, 7.87, 11.99], [-7.42, 7.88, 14.62], [-5.57, 5.26, 14.57], [-7.32, 5.14, 17.21], [-5.52, 7.82, 17.22], [-7.42, 10.49, 6.95], [-5.56, 13.11, 6.73], [-7.42, 13.12, 9.34], [-5.56, 10.49, 9.46], [-7.42, 10.49, 11.99], [-5.56, 13.12, 11.99], [-7.42, 13.12, 14.55], [-5.58, 10.49, 14.55], [-7.42, 10.5, 17.18], [-5.63, 13.14, 17.2], [-3.71, 5.24, 6.95], [-1.85, 7.87, 6.73], [-3.71, 7.87, 9.34], [-1.85, 5.25, 9.46], [-3.71, 5.25, 11.99], [-1.85, 7.87, 11.99], [-3.7, 7.87, 14.57], [-1.83, 5.23, 14.58], [-3.69, 5.27, 17.15], [-1.88, 7.99, 17.25], [-3.71, 10.49, 6.95], [-5.56, 2.62, 6.73], [-3.71, 13.12, 9.34], [-1.85, 10.49, 9.46], [-3.71, 10.49, 11.99], [-5.56, 2.62, 11.99], [-3.7, 13.11, 14.59], [-1.85, 10.49, 14.58], [-3.81, 10.52, 17.13], [-1.8, 13.01, 17.27], [-7.42, 15.74, 6.95], [-9.27, 7.87, 6.73], [-0.0, 2.62, 9.34], [-9.27, 5.25, 9.46], [0.0, 0.0, 11.99], [-9.27, 7.87, 11.99], [0.01, 2.62, 14.61], [-9.24, 5.24, 14.59], [3.69, 10.48, 17.13], [-9.23, 7.8, 17.31], [0.0, 5.24, 6.95], [1.86, 7.87, 6.73], [-0.0, 7.87, 9.34], [-9.27, 10.49, 9.46], [-0.0, 5.25, 11.99], [1.85, 7.87, 11.99], [-0.01, 7.86, 14.61], [1.84, 5.25, 14.59], [-0.02, 5.29, 17.24], [1.93, 7.85, 17.21], [0.0, 10.49, 6.95], [-1.85, 2.62, 6.73], [-3.71, 2.62, 9.34], [1.86, 10.49, 9.46], [-0.0, 10.49, 11.99], [-1.85, 2.62, 11.99], [-3.74, 2.64, 14.55], [1.84, 10.5, 14.56], [0.05, 10.47, 17.15], [-1.95, 2.67, 17.17], [-5.86, 12.93, 28.98], [2.5, 7.16, 29.11], [-8.34, 10.79, 26.69], [-7.41, 13.41, 26.72], [-7.12, 11.79, 24.4], [-6.19, 14.42, 24.4], [-5.89, 12.82, 22.04], [2.45, 7.06, 22.08], [-8.51, 10.69, 19.87], [-7.45, 13.29, 19.61], [3.41, 9.78, 28.98], [0.65, 9.26, 29.11], [0.93, 7.64, 26.69], [1.86, 10.26, 26.72], [2.16, 8.65, 24.4], [-0.62, 0.78, 24.4], [3.39, 9.66, 22.05], [0.6, 9.13, 22.07], [0.79, 7.48, 19.79], [1.84, 10.11, 19.64], [-7.72, 7.69, 28.98], [0.65, 1.92, 29.11], [-10.19, 5.54, 26.69], [-9.27, 8.17, 26.72], [-8.97, 6.55, 24.4], [-8.04, 9.17, 24.4], [-7.72, 7.57, 22.13], [0.6, 1.78, 22.12], [-10.11, 5.42, 19.86], [-9.32, 8.08, 19.96], [-2.15, 1.39, 28.98], [-1.21, 11.36, 29.11], [-0.92, 9.74, 26.69], [-3.7, 1.87, 26.72], [0.3, 10.75, 24.4], [-2.48, 2.88, 24.4], [-2.18, 1.24, 22.06], [-1.26, 11.21, 22.09], [-1.02, 9.59, 19.82], [-0.01, 12.21, 19.69], [1.56, 4.54, 28.98], [-1.21, 4.02, 29.11], [-0.92, 2.39, 26.69], [0.01, 5.02, 26.72], [0.3, 3.4, 24.4], [1.23, 6.02, 24.4], [1.55, 4.44, 22.18], [-1.26, 3.84, 22.13], [-0.87, 2.19, 19.76], [-0.06, 4.82, 20.01], [-4.01, 3.49, 28.98], [-3.06, 13.46, 29.11], [-2.78, 11.83, 26.69], [-5.56, 3.97, 26.72], [-1.55, 12.84, 24.4], [-4.33, 4.97, 24.4], [-4.04, 3.33, 22.06], [-3.11, 13.33, 22.09], [-2.79, 11.73, 19.82], [-5.56, 3.92, 19.7], [-0.3, 6.64, 28.98], [-3.06, 6.11, 29.11], [-2.78, 4.49, 26.69], [-1.85, 7.12, 26.72], [-1.55, 5.5, 24.4], [-0.62, 8.12, 24.4], [-0.33, 6.52, 22.13], [-3.11, 5.96, 22.09], [-2.77, 4.29, 19.84], [-1.91, 6.87, 19.76], [-5.86, 5.59, 28.98], [-8.63, 5.07, 29.11], [-4.63, 13.93, 26.69], [-7.41, 6.07, 26.72], [-7.12, 4.45, 24.4], [-6.19, 7.07, 24.4], [-5.86, 5.45, 22.12], [-8.65, 4.93, 22.12], [-4.59, 13.86, 19.81], [-7.43, 6.02, 19.9], [-2.15, 8.73, 28.98], [-4.92, 8.21, 29.11], [-4.63, 6.59, 26.69], [-3.7, 9.21, 26.72], [-3.41, 7.6, 24.4], [-2.48, 10.22, 24.4], [-2.2, 8.59, 22.06], [-4.97, 8.09, 22.07], [-4.68, 6.46, 19.81], [-3.78, 9.05, 19.72], [-4.01, 10.83, 28.98], [-6.77, 10.31, 29.11], [-6.48, 8.69, 26.69], [-5.56, 11.31, 26.72], [-5.26, 9.7, 24.4], [-4.33, 12.32, 24.4], [-4.04, 10.71, 22.06], [-6.81, 10.2, 22.07], [-6.59, 8.63, 19.77], [-5.62, 11.21, 19.64]], "relaxed_positions_A": [[-7.42, 5.24, 6.95], [-5.56, 7.87, 6.73], [-7.42, 7.87, 9.34], [-5.56, 5.25, 9.46], [-7.42, 5.25, 11.99], [-5.56, 7.87, 11.99], [-7.42, 7.88, 14.64], [-5.57, 5.26, 14.58], [-7.31, 5.17, 17.22], [-5.53, 7.83, 17.26], [-7.42, 10.49, 6.95], [-5.56, 13.11, 6.73], [-7.42, 13.12, 9.34], [-5.56, 10.49, 9.46], [-7.42, 10.49, 11.99], [-5.56, 13.12, 11.99], [-7.43, 13.12, 14.58], [-5.58, 10.5, 14.59], [-7.46, 10.5, 17.23], [-5.65, 13.13, 17.21], [-3.71, 5.24, 6.95], [-1.85, 7.87, 6.73], [-3.71, 7.87, 9.34], [-1.85, 5.25, 9.46], [-3.71, 5.25, 11.99], [-1.85, 7.87, 11.99], [-3.71, 7.86, 14.59], [-1.85, 5.23, 14.59], [-3.69, 5.26, 17.18], [-1.9, 7.98, 17.29], [-3.71, 10.49, 6.95], [-5.56, 2.62, 6.73], [-3.71, 13.12, 9.34], [-1.85, 10.49, 9.46], [-3.71, 10.49, 11.99], [-5.56, 2.62, 11.99], [-3.69, 13.12, 14.63], [-1.86, 10.48, 14.61], [-3.81, 10.52, 17.19], [-1.8, 13.03, 17.29], [-7.42, 15.74, 6.95], [-9.27, 7.87, 6.73], [-0.0, 2.62, 9.34], [-9.27, 5.25, 9.46], [0.0, 0.0, 11.99], [-9.27, 7.87, 11.99], [0.0, 2.62, 14.64], [-9.24, 5.24, 14.61], [3.71, 10.48, 17.19], [-9.26, 7.81, 17.29], [0.0, 5.24, 6.95], [1.86, 7.87, 6.73], [-0.0, 7.87, 9.34], [-9.27, 10.49, 9.46], [0.0, 5.25, 11.99], [1.85, 7.87, 11.99], [-0.02, 7.86, 14.64], [1.84, 5.25, 14.62], [-0.07, 5.28, 17.24], [1.95, 7.85, 17.22], [0.0, 10.49, 6.95], [-1.85, 2.62, 6.73], [-3.71, 2.62, 9.34], [1.86, 10.49, 9.46], [0.0, 10.49, 11.99], [-1.85, 2.62, 11.99], [-3.74, 2.63, 14.58], [1.83, 10.5, 14.59], [0.03, 10.48, 17.21], [-1.96, 2.66, 17.21], [-5.84, 12.94, 29.04], [2.52, 7.17, 29.17], [-8.32, 10.79, 26.75], [-7.39, 13.42, 26.77], [-7.09, 11.8, 24.46], [-6.17, 14.43, 24.46], [-5.9, 12.81, 22.08], [2.45, 7.05, 22.15], [-8.47, 10.71, 19.96], [-7.43, 13.3, 19.62], [3.43, 9.79, 29.04], [0.67, 9.27, 29.17], [0.96, 7.65, 26.75], [1.88, 10.27, 26.77], [2.18, 8.66, 24.46], [-0.6, 0.79, 24.46], [3.38, 9.64, 22.1], [0.6, 9.12, 22.13], [0.82, 7.51, 19.84], [1.85, 10.13, 19.68], [-7.7, 7.69, 29.04], [0.67, 1.93, 29.17], [-10.17, 5.55, 26.75], [-9.25, 8.17, 26.77], [-8.95, 6.56, 24.46], [-8.02, 9.18, 24.46], [-7.73, 7.55, 22.16], [0.61, 1.77, 22.16], [-10.09, 5.41, 19.93], [-9.28, 8.08, 19.95], [-2.13, 1.4, 29.04], [-1.19, 11.37, 29.17], [-0.9, 9.74, 26.75], [-3.68, 1.88, 26.77], [0.32, 10.75, 24.46], [-2.46, 2.88, 24.46], [-2.18, 1.23, 22.1], [-1.25, 11.21, 22.14], [-1.01, 9.61, 19.9], [0.01, 12.23, 19.72], [1.58, 4.55, 29.04], [-1.19, 4.02, 29.17], [-0.9, 2.4, 26.75], [0.03, 5.03, 26.77], [0.32, 3.41, 24.46], [1.25, 6.03, 24.46], [1.55, 4.41, 22.22], [-1.25, 3.84, 22.17], [-0.84, 2.18, 19.8], [-0.02, 4.83, 20.04], [-3.99, 3.5, 29.04], [-3.04, 13.47, 29.17], [-2.75, 11.84, 26.75], [-5.54, 3.98, 26.77], [-1.53, 12.85, 24.46], [-4.31, 4.98, 24.46], [-4.04, 3.32, 22.09], [-3.1, 13.33, 22.13], [-2.77, 11.74, 19.88], [-5.53, 3.94, 19.73], [-0.28, 6.64, 29.04], [-3.04, 6.12, 29.17], [-2.75, 4.5, 26.75], [-1.83, 7.12, 26.77], [-1.53, 5.51, 24.46], [-0.6, 8.13, 24.46], [-0.33, 6.5, 22.17], [-3.1, 5.95, 22.14], [-2.73, 4.29, 19.87], [-1.89, 6.88, 19.81], [-5.84, 5.59, 29.04], [-8.61, 5.07, 29.17], [-4.61, 13.94, 26.75], [-7.39, 6.08, 26.77], [-7.09, 4.46, 24.46], [-6.17, 7.08, 24.46], [-5.86, 5.44, 22.16], [-8.64, 4.92, 22.17], [-4.57, 13.85, 19.84], [-7.4, 6.01, 19.95], [-2.13, 8.74, 29.04], [-4.9, 8.22, 29.17], [-4.61, 6.6, 26.75], [-3.68, 9.22, 26.77], [-3.38, 7.61, 24.46], [-2.46, 10.23, 24.46], [-2.21, 8.58, 22.11], [-4.97, 8.09, 22.12], [-4.64, 6.48, 19.86], [-3.76, 9.07, 19.8], [-3.99, 10.84, 29.04], [-6.75, 10.32, 29.17], [-6.46, 8.69, 26.75], [-5.54, 11.32, 26.77], [-5.24, 9.7, 24.46], [-4.31, 12.33, 24.46], [-4.06, 10.7, 22.11], [-6.81, 10.2, 22.14], [-6.56, 8.64, 19.83], [-5.62, 11.22, 19.68]], "largest_force_eV_per_A": 0.017}, "run_times": ["structure search with the learned potential PET-MAD and D3 (170 atoms): 214 s on 16 vCPUs (Intel Xeon).", "r²SCAN+rVV10 relaxation of a slab in our DFT code, 2 runs (70 to 170 atoms): 330 to 4,744 s each on 16 vCPUs (Intel Xeon).", "r²SCAN+rVV10 single point of a slab in our DFT code (170 atoms): 436 s on 60 vCPUs (AMD EPYC).", "r²SCAN+rVV10 single point of a slab in our DFT code (70 atoms): 252 s on 16 vCPUs (Intel Xeon).", "r²SCAN+rVV10 relaxation of a slab in our DFT code (100 atoms): 101 s on 16 vCPUs (Intel Xeon).", "r²SCAN+rVV10 single point of a slab in our DFT code (100 atoms): 173 s on 16 vCPUs (Intel Xeon)."]}